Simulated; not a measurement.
{"formula": "Na3GaSn3S8", "space_group": "R-3m", "property": "relaxed structure and formation energy", "method": {"name": "r²SCAN", "program": "dft", "known_error": "On compounds other than oxides and halides in our tests, it missed measured formation enthalpies by 0.06 eV per atom and volumes by 1.6% on average. Its competing phases and elements may have used any of our builds. Put on one zero, their energies agreed within 0.13 meV per atom in nine of ten, but about one magnetic run in fifty ended in another state."}, "notes": ["A learned potential took the relaxation's first steps, and DFT finished it. No distortion of lower symmetry was looked for, except any that an order of spins or orbitals brings, so the crystal may be unstable against one.", "The values with spin–orbit coupling rest on a further run, with no atom moved. All the others leave it out.", "The hull is built from a list of measured and predicted phases of these elements, in the same method. Most of those were relaxed by a learned potential and then loosely by DFT, which in a few left the potential's cell as it was.", "The states at the Fermi level are averaged over about 0.1 eV.", "A label such as S1 counts that element's sites, in the structure's order.", "The formation energy is relative to bcc Na, α-Ga, grey Sn and orthorhombic S₈.", "Our list of phases has no other structure of this formula, so none was compared."], "values": {"formation_energy_eV_per_atom": -0.796, "energy_above_hull_meV_per_atom": 87, "cohesive_energy_eV_per_atom": 3.43, "band_gap_eV": 0.0, "states_at_fermi_level_per_eV_per_atom": 0.26, "unenhanced_sommerfeld_coefficient_mJ_per_K2_per_mol_of_atoms": 0.62, "density_g_per_cm3": 3.74, "volume_Å3_per_atom": 22.27, "magnetic_order": "none", "formation_energy_with_spin_orbit_eV_per_atom": -0.792, "band_gap_with_spin_orbit_eV": 0.0, "states_at_fermi_level_with_spin_orbit_per_eV_per_atom": 0.26, "dimensions_of_bonding": 3, "is_polar": false, "nearest_neighbours_Å": {"Ga–S": 2.49, "Sn–S": 2.65, "Na–S": 2.86}, "neighbours": {"Na": "6 S (2 at 2.86 and 4 at 2.90 Å) [NaS₆ octahedron, angles 75 to 105°]", "Ga": "6 S at 2.49 Å [GaS₆ octahedron]", "Sn": "6 S (4 at 2.65 and 2 at 2.67 Å) [SnS₆ octahedron, angles 83 to 97°]", "S1": "3 Sn at 2.67 Å and 3 Na at 2.86 Å", "S2": "1 Ga at 2.49 Å, 2 Sn at 2.65 Å and 2 Na at 2.90 Å"}, "shortest_distances_of_other_pairs_Å": {"Na–Na": 3.76, "Ga–Sn": 3.76, "Sn–Sn": 3.76}, "lowest_mixture_of_other_formulas": [{"formula": "Na2SnS3", "space_group": "C2/c", "share_of_atoms": 0.4, "formation_energy_eV_per_atom": -1.033, "structure_is_by_analogy": true}, {"formula": "Na2Ga2SnS6", "space_group": "Fdd2", "share_of_atoms": 0.367, "formation_energy_eV_per_atom": -0.967, "structure_is_by_analogy": true}, {"formula": "Sn2S3", "space_group": "Pnma", "share_of_atoms": 0.167, "formation_energy_eV_per_atom": -0.491, "structure_is_from": "the Materials Project"}, {"formula": "SnS", "space_group": "Pnma", "share_of_atoms": 0.067, "formation_energy_eV_per_atom": -0.488, "structure_is_from": "the Materials Project"}], "energy_above_that_mixture_meV_per_atom": 87}, "structure": {"cell": {"a": 7.521, "c": 20.452}, "sites": [["Na", "9d", 0.5, 0, 0.5], ["Ga", "3a", 0, 0, 0], ["Sn", "9e", 0.5, 0, 0], ["S", "6c", 0, 0, 0.2576], ["S", "18h", 0.1567, 0.8433, 0.0697]], "relaxed_in": "r²SCAN", "before_relaxation": {"source": "a calculated one from the Alexandria database", "space_group": "R-3m", "cell": {"a": 7.583, "c": 20.703}, "sites": [["Na", "9d", 0.5, 0, 0.5], ["Ga", "3a", 0, 0, 0], ["Sn", "9e", 0.5, 0, 0], ["S", "6c", 0, 0, 0.258], ["S", "18h", 0.1564, 0.8436, 0.0695]]}}, "notes_on_the_results": {"notes": ["Through its 6 S, Na shares edges with 4 Na, 2 Ga and 4 Sn, and corners with 6 Sn. Through its 6 S, Ga shares edges with 6 Na and 6 Sn. Through its 6 S, Sn shares edges with 4 Na, 2 Ga and 4 Sn, and corners with 6 Na.", "No moments survive from a start with parallel spins.", "Its Fermi level lies about 1.1 eV above a gap of about 0.9 eV, with 2 electrons between them for every 15 atoms."]}, "run_times": {"relaxation_and_ground_state": ["The learned potential PET-MAD, first guess at the structure, which DFT may not use (15 atoms): 11 s on 4 vCPUs (AMD EPYC).", "r²SCAN single point, 3 runs (15 atoms): from 11 s (100 k-points, light settings) to 22 s (100 k-points, spin-polarised, light settings) on 4 vCPUs (Intel Xeon), summing to 52 s.", "r²SCAN single point (15 atoms, 320 k-points): 4 s on 16 vCPUs (AMD EPYC).", "r²SCAN relaxation (15 atoms, 5×5×5 k-mesh, 5 steps): 7 s on 16 vCPUs (Intel Xeon).", "r²SCAN single point with band energies (15 atoms, 162 k-points, bands at 90 k-points): 16 s on 16 vCPUs (Intel Xeon).", "r²SCAN single point with density of states (15 atoms, 4×4×4 k-mesh, 8×8×8 k-mesh for the density of states): 12 s on 16 vCPUs (Intel Xeon).", "r²SCAN+SOC single point with density of states (15 atoms, 4×4×4 k-mesh, 8×8×8 k-mesh for the density of states): 32 s on 16 vCPUs (Intel Xeon).", "Together these used 23 vCPU-minutes."]}}